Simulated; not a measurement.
{"formula": "Zn3P2S8", "space_group": "P-4n2", "property": "vacancy", "of": {"defect": "S vacancy", "site": ["S", "8i", 0.0312, 0.237, 0.3749], "charge": 0}, "method": {"name": "r²SCAN supercell, relaxed in a fixed cell", "program": "dft", "known_error": "In 25 pure metals the vacancy's energy was 0.3 eV from the measured one on average and up to 1.1 eV off, and five vacancies other than O's in compounds with a gap were 0.2 to 1.1 eV too low; no alloy or metallic compound was checked, and of magnetic compounds only two oxides, whose O vacancies were 0.3 and 0.9 eV too high."}, "notes": ["It is in a supercell of 78 atoms that repeats every 11.1 Å.", "In the compound the chemical potential of S is at most its element's, and wherever it is lower, the vacancy costs less by as much.", "Only the neutral defect was calculated, though in a crystal with a gap a charged one may cost less.", "An element's sites are numbered in the order in which the structure lists them.", "The remaining notes are on the crystal's structure and ground state.", "The gap in r²SCAN is typically 20 to 30% too narrow, by our tests."], "structure": {"cell": {"a": 7.833, "c": 9.096}, "sites": [["Zn", "2a", 0, 0, 0], ["Zn", "4h", 0, 0.5, 0.0154], ["P", "4f", 0.2423, 0.2577, 0.25], ["S", "8i", 0.0235, 0.7485, 0.8622], ["S", "8i", 0.0312, 0.237, 0.3749]], "relaxed_in": "r²SCAN", "starting_structure": "a measured one from the Crystallography Open Database"}, "values": {"formation_energy_with_its_atom_put_in_its_element_eV": 1.51, "the_same_with_no_atom_moved_eV": 1.95, "element_as": "orthorhombic S₈ (space group Fddd)", "change_of_net_moment_muB": 0.0}, "ground_state": {"method": "r²SCAN", "program": "dft", "energy_above_hull_meV_per_atom": 0, "magnetic_order": "none"}, "notes_on_the_results": {"notes": ["Of the sites that DFT relaxed, the cheapest is S2.", "Relaxing moves the nearest atoms: 1 P by 0.24 Å inwards; 1 Zn by 0.56 Å outwards. The only distance that shortens by 0.4 Å or more, to under 3.6 Å, is S–Zn, from 3.95 to 3.41 Å.", "The crystal's gap in r²SCAN is 2.72 eV, and the vacancy leaves no level deep in it, and no free electrons or holes. Its filled levels lie up to about 0.2 eV above the valence band, so any electrons that it frees lie there or lower.", "A learned potential (PET-OMat) gave DFT its first guesses. It also pushed the atoms around this vacancy to look for other minima, and the lowest that it reached in that way led DFT to the same energy as another starting structure. From the undistorted crystal, DFT reached the same energy. Also relaxed: S1 from its first guess, 0.69 eV higher (its largest move is Zn's 0.70 Å and its shortest new contact is P–Zn at 2.60 Å); S1 from the undistorted crystal, 0.78 eV higher (its largest move is Zn's 0.60 Å and its highest filled level lies about 0.5 eV above the valence band); S1 from a pushed guess, 0.99 eV higher (its largest move is S's 1.50 Å and its shortest new contact is S–Zn at 2.40 Å)."]}, "run_times": {"this_property": ["The learned potential PET-OMat, relaxations of a supercell with a vacancy (77 atoms, 2 defect positions): 72 s on 16 vCPUs (AMD EPYC).", "r²SCAN relaxation in a fixed cell, 7 runs (4 k-points): from 21 s (78 atoms, 5 steps) to 44 s (77 atoms, 10 steps) on 16 vCPUs (AMD EPYC), summing to 3.7 min.", "r²SCAN single point, 15 runs (77 atoms): from 15 s (4 k-points) to 39 s (15 k-points) on 16 vCPUs (AMD EPYC), summing to 7.5 min.", "r²SCAN single point, 2 runs (26 atoms): 14 s (12 k-points) and 37 s (45 k-points) on 4 vCPUs (AMD EPYC).", "Together these used 3.4 vCPU-hours.", "Its runs, timed or not, include those on the perfect crystal, but not any shared ones behind its element's energy."]}}